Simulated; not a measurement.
{"formula": "Zr2NiAl3", "space_group": "R-3m", "property": "magnetic ordering temperature, exchange couplings and magnons", "method": {"name": "r²SCAN linear response, with a classical Monte Carlo", "program": "The DFT code and UppASD 6.0.2"}, "notes": ["The spins are turned slightly, with all the electrons free to relax, and the energy is mapped on E = −Σ J e·e over pairs of unit vectors, so a positive J favours parallel spins.", "The Curie–Weiss temperature is much rougher than an ordering temperature, and can have the wrong sign where couplings compete.", "A coupling's neighbours are the number of such pairs that an atom of its first site has, on average."], "caution": "Some of these results are doubtful; see the notes after them.", "structure": {"cell": {"a": 5.257, "c": 12.473}, "sites": [["Zr", "6c", 0, 0, 0.3734], ["Ni", "3a", 0, 0, 0], ["Al", "9d", 0.5, 0, 0.5]], "relaxed_in": "r²SCAN", "starting_structure": "a calculated one from the Materials Project"}, "values": {"neel_temperature_K": 291, "mean_field_temperature_K": 348, "curie_weiss_temperature_K": 97, "model_keeps_the_order": true, "magnon_bandwidth_meV": 538, "mean_spins_with_what_they_induce_μB": {"Zr": 0.55, "Ni": 0.41}, "chief_couplings": [{"pair": "Zr–Ni", "distance_Å": 3.08, "neighbours": 3, "spins": "parallel", "J_meV": 8.1}, {"pair": "Zr–Ni", "distance_Å": 4.75, "neighbours": 3, "spins": "opposed", "J_meV": -2.0}, {"pair": "Zr–Zr", "distance_Å": 3.16, "neighbours": 1, "spins": "opposed", "J_meV": 8.1}, {"pair": "Zr–Zr", "distance_Å": 3.2, "neighbours": 3, "spins": "parallel", "J_meV": 15.3}, {"pair": "Zr–Zr", "distance_Å": 5.15, "neighbours": 6, "spins": "opposed", "J_meV": -1.3}, {"pair": "Zr–Zr", "distance_Å": 5.26, "neighbours": 6, "spins": "parallel", "J_meV": -1.9}, {"pair": "Zr–Zr", "distance_Å": 6.15, "neighbours": 3, "spins": "parallel", "J_meV": -3.1}]}, "ground_state": {"method": "r²SCAN", "program": "dft", "energy_above_hull_meV_per_atom": 8, "magnetic_order": "antiferromagnetic"}, "notes_on_the_results": {"notes": ["The state that began with all its spins parallel has moments of quite other sizes, and lies 10 meV per spin above this order in r²SCAN, which is far less than in the model. So its spins don't follow the model, and none of these values can be relied on.", "In this calculation it is a metal.", "All of one atom's couplings add up to: Zr +82.4, Ni +103 meV. In such a sum each counts as positive where it favours this order. The model fades them out between 12 and 24 Å, and each sum is of the faded ones, though the chief couplings are given whole. Couplings that aren't listed change these sums markedly. In the model, parallel spins lie 32 meV per spin above this order, with the structure held.", "In the model this order is stable against every small turn, so no spiral, canting or other order lies lower.", "Moments this small change their size as they turn, which the model leaves out, so the temperatures may be wrong by a factor of two or more.", "The magnons are from linear spin-wave theory without anisotropy, and long waves travel at 100 km/s. But the long waves depend too much on distant couplings for that to be given as a value. The higher magnons would be broadened by the electrons' spin flips. The model holds these small moments at a fixed size, so its magnons may be far off.", "The response is on a k-mesh of 500 points, with a smearing of 0.1 eV.", "A metal's distant couplings converge slowly. In our test on 142 metals of up to 16 atoms, by the force theorem, a k-mesh 1.5 times as fine, with the couplings faded out by 36 Å, changed the mean-field temperature by a median 1%. It changed those stiffnesses and magnon speeds that we would give as values by a median 3%, and one in ten by over 14%, and it reversed the order's stability against small turns in 9 of the metals.", "The remaining notes are on the crystal's structure and ground state.", "DFT often gives a metal weak moments that the real one lacks, so this one's may not be real."]}, "run_times": {"this_property": ["r²SCAN single point (12 atoms, 108 k-points, spin-polarised, light settings): 9 s on 4 vCPUs (AMD EPYC).", "r²SCAN single point with exchange couplings (12 atoms, 500 k-points, spin-polarised): 15 min on 8 vCPUs (Intel Xeon).", "UppASD, classical Heisenberg Monte Carlo temperature scan with the model's ground state and spin waves (6 spins and 5,166 couplings per cell, supercells of some thousands of spins): 5.3 min on 4 vCPUs (AMD EPYC).", "Together these used 2.4 vCPU-hours."]}}